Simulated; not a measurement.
{"formula": "Rb2NiBr4Cl2", "space_group": "I4/mmm", "property": "optical response and colour of a metal", "method": {"name": "r²SCAN+U+rVV10 (U = 2.4 eV on Ni)", "program": "dft", "known_error": "In our tests on 21 metals, its reflectance near 633 nm missed the measured one by 4 percentage points in the median, but by 19 to 28 in copper, TiN and AuAl₂, and in an earlier test by 38 in VN."}, "notes": ["The spectrum is that of independent particles, without local fields or spin–orbit coupling. The free electrons' damping isn't calculated, but taken as 0.1 eV. The transitions between bands are smeared by 0.1 eV, and their lifetimes, which would smooth peaks and dips, are left out.", "A reflectance is a flat surface's at normal incidence, and the colour is that of its mirror reflection in daylight. They and ε are means over polarisations. The film is free-standing and has that mean ε, and the sunlight is AM1.5G. The sphere is far smaller than the wavelength, and a value for a range is a mean over photon energy. The dip is the lowest clear local minimum from 390 to 750 nm, and its place is only rough.", "These are the figures of the magnetic order that is given, and can change much with that order. The plasma energy and colour can be far off if the moments are false.", "The lowest plasmon is taken as the first energy at which ε₁ rises through zero with an ε₂ under 2, or under 5 if that zero is sharp. The strongest peak of energy loss can lie far higher.", "The remaining notes are on the crystal's structure and ground state.", "r²SCAN+U+rVV10 can choose the wrong magnetic order, or give one to a crystal that really has none."], "caution": "The crystal's structure or ground state is in some doubt; see the notes after the results.", "values": {"unscreened_plasma_energy_of_free_electrons_eV": 1.95, "least_unscreened_plasma_energy_over_polarisations_eV": 0.58, "polarisation_of_plasmon_and_onset": "across c", "lowest_plasmon_eV": 1.59, "interband_onset_eV": null, "width_of_clear_window_above_plasmon_eV": 0.44, "reflectance_percent": {"450 nm": 16, "550 nm": 12, "633 nm": 6, "650 nm": 5}, "permittivity_at_633_nm": {"ε1": 2.4, "ε2": 0.76}, "dip_in_reflectance": {"wavelength_nm": 690, "reflectance_percent": 4}, "interband_ε2": {"0.5 eV": 12, "0.75 eV": 6.4, "1 eV": 6.5, "1.25 eV": 3.2, "1.5 eV": 0.79, "2 eV": 0.75, "3 eV": 3.0, "5 eV": 1.1}, "colour_CIELAB": {"L*": 40, "a*": -8, "b*": -11, "C*": 14}, "sunlight_absorbed_by_an_opaque_piece_percent": 73, "daylight_through_a_10_nm_film_percent": 83, "width_of_hyperbolic_range_eV": 0.45, "absorption_of_a_small_sphere_in_water_um2_per_um3": {"400 to 700 nm": 13, "700 to 1350 nm": 22}, "mean_interband_ε2_from_800_to_2500_nm": 5.3}, "structure": {"cell": {"a": 6.876, "c": 10.527}, "sites": [["Rb", "4d", 0, 0.5, 0.25], ["Ni", "2a", 0, 0, 0], ["Br", "8h", 0.252, 0.252, 0], ["Cl", "4e", 0, 0, 0.2158]], "relaxed_in": "r²SCAN+U+rVV10 (U = 2.4 eV on Ni)", "starting_structure": "a calculated one from the Alexandria database"}, "ground_state": {"method": "r²SCAN+U+rVV10", "program": "dft", "energy_above_hull_meV_per_atom": 132, "magnetic_order": "ferromagnetic"}, "notes_on_the_results": {"notes": ["The free electrons' plasma energy is 1.95 eV (2.3 across c and 0.6 along c). The plasmon is given for light polarised across c, where the crystal conducts best. With the transitions between bands, the lowest plasmon lies at 1.59 eV, where that polarisation's ε₁ rises through zero and ε₂, with the free electrons' part, is 0.99. By axis, the lowest plasmons are: 1.59 eV across c and 1.47 eV (a zero at 0.18 eV is too damped) along c.", "Up to 8 eV, the mean ε₂ of the transitions between bands has local peaks of 3.0 at 3.0 eV and 1.4 at 4.8 eV. For light polarised across c, the ε₂ of the transitions between bands is already over 1 at 0.3 eV, the lowest energy that is looked at, so no onset is given. But it falls under 1 higher up. Counting only energies below 5 eV, it stays there longest from 1.42 eV, and that stretch ends at 2.03 eV. It stays under 1 from the plasmon up to 2.03 eV, which is a clear window of 0.44 eV.", "Between 0.5 and 5 eV, a small sphere of it in water absorbs with its most prominent peak at 1.28 eV, where its cross-section for each volume is 56 μm² per μm³ and ε is −3.0 + 1.7i for the polarisation that absorbs most. The sphere's plasmon needs ε₁ near −3.5 and a small ε₂.", "From 0.3 eV, the lowest energy that is looked at, to 0.75 eV the crystal is hyperbolic: ε₁ is negative for one polarisation and positive for another, and in both larger in size than ε₂. The loss matters least at 0.64 eV, where ε is −15 + 11i across c and 7.8 + 3.3i along c. Its upper end is set by the negative ε₁, and just beyond it ε is −8.3 + 8.7i across c.", "The remaining notes are on the crystal's structure and ground state.", "The crystal comes out as a metal with its U, which suits insulators: a U favours moments, and an order of charges or orbitals that would open a gap can be missed."]}, "run_times": {"this_property": ["r²SCAN+U+rVV10 single point with independent-particle optics (9 atoms, 400 k-points, 200-point k-mesh for the optics, 114 bands, k·p interpolation between the k-points, spin-polarised): 51 s on 16 vCPUs (Intel Xeon)."]}}